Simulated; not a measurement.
{"property": "binding of a point defect to a dislocation", "host": "Ge", "host_structure": "diamond-cubic", "dislocation": "90° Shockley partial", "burgers_vector": "1/6⟨112⟩, 2.32 Å long", "line": "⟨110⟩", "glide_plane": "{111}", "form": "glide set, with the double-period reconstruction", "defect": "interstitial Ag", "series": ["Interstitials at the 90° Shockley partial (double period) in Ge, by defect", "Interstitial Ag at the dislocations of Ge, by dislocation", "Interstitial Ag at the 90° Shockley partial (double period) in diamond-cubic elements, by host"], "definition": "The defect's energy in the perfect crystal less that at its best place found at the core, each over the same cell without it, so that a positive value means attraction. The defect is defined by the atoms added and removed, and may take any shape. The main value has the Fermi level at the middle of each method's own gap, and on each side the charge that HSE06 makes stable there, among those found. The cores' own bands keep their filling.", "cell": "A periodic cell of 576 atoms, 16.1 Å long along the line, has two straight dislocations of opposite sign, joined by a ribbon of intrinsic stacking fault. Each lies 20 Å from the nearest other, and the cell was strained to cancel its mean stress, except along the line. One dislocation takes the defect.", "method": "Plane-wave PAW DFT in our DFT code, at 0 K, with no vibrations or spin–orbit coupling. Every run has a cutoff of 330 eV (the middle of its fade, and below the program's default for many elements), with our DFT code's larger frozen core for Ge, and Gaussian smearing of 0.01 eV. r²SCAN relaxed the structures, at its own lattice. The values in HSE06 and a dielectric-dependent r²SCAN hybrid (5.6% exact exchange, which is 1/ε∞ in r²SCAN) are single points on those. Each supercell's energy follows our DFT code's search for lower electronic states, magnetic ones included. The reference is a perfect supercell of 576 atoms with the same length along the line. Forces are under 0.02 eV/Å, at the k-point (¼, ¼, ¼). Charged cells have Kumagai and Oba's correction, with r²SCAN's static permittivity (a mean of 17.7), and the two cells are aligned by the potential at the atoms farthest from the cores. A charge counts only where our own test finds its carriers bound to the defect, and not spread through the cell or along a core. A carrier that only a hybrid's own relaxation would trap is missed.", "search": "At the core the learned potential PET-MAD made 96 relaxations, from unlike hollows and other places and from random leaps. At each charge of the main search another learned potential relaxed 76 starts. In 152 more in all, the interstitial had changed places with a near atom. DFT relaxed 16 structures: the lowest of those, and at other charges its own lowest. The perfect crystal was searched likewise, with 8 in DFT.", "known_errors": "This kind of calculation missed its small check against measurements. In Si, r²SCAN binds neutral O 44% and neutral B 90% more strongly than measured, and neutral Au 53% more weakly, though measurements average over sites. A weaker check of sites, mostly against images of nitride alloys, passed with 9 of 10: in eight cases in GaN, AlN and diamond (four from one experiment) r²SCAN puts the solute on the observed side of the core, as its size alone would, and in GaN it picks the dislocation that gathers more Al, but not the one that gathers more Mg. Binding energies in other hosts, and the charge levels, are unchecked. In 15 repeats, a cell with 1.8 times the atoms changed r²SCAN's binding by 0.025 eV (3%) on average, and by up to 0.08 eV (20%) for a charged dopant in GaAs. In 5, a longer line changed it by 0.016 eV (1%) on average. In 29 random cases, two searches from different seeds, one twice as wide and neither with exchanges of atoms, gave main values within 0.05 eV in 25. For a vacancy and an interstitial in SiC they differed by 0.6 and 0.7 eV (19 and 66%). In 6 cases the energy at some charge differed by over 0.1 eV, so the other charges and the levels are less sure. On 67 bindings in 14 semiconductors, r²SCAN in VASP differed by 0.024 eV (2%) on average, and at most by 0.18 eV (43%), for Cu in InP. That leaves out five in which VASP ended in another spin state, and those in which it gave no value. In 58 tests of r²SCAN, PBEsol and RPBE on small cells, these settings gave forces within 0.5% of those at 600 eV with the default cores.", "doubts": ["Some of these results are doubtful; see the notes after them."], "charge": {"at_the_core": 1, "in_the_perfect_crystal": 1}, "binding_energy_eV": {"r²SCAN": 0.96, "HSE06": 0.91, "dielectric-dependent r²SCAN hybrid": 0.96}, "agreement": "All find attraction. They span 0.05 eV, or 5% of their mean size.", "by_charge": {"+3": {"r²SCAN at the core": "leaves holes in a band", "r²SCAN in the perfect crystal": "not calculated"}, "+1": {"r²SCAN at the core": "6 Ge at 2.59–2.97 Å, 0.0 μB", "r²SCAN in the perfect crystal": "10 Ge at 2.60–2.90 Å, 0.0 μB", "binding_eV": {"r²SCAN": 0.96, "HSE06": 0.91}}, "0": {"r²SCAN at the core": "9 Ge at 2.68–3.24 Å, 1.0 μB", "r²SCAN in the perfect crystal": "5 Ge at 2.38–2.77 Å, 1.0 μB, and metastable, as freeing carriers to a band gains 1.19 eV"}, "−1": {"r²SCAN at the core": "4 Ge at 2.40–2.64 Å, 0.0 μB", "r²SCAN in the perfect crystal": "5 Ge at 2.36–2.74 Å, 0.0 μB, and metastable, as freeing carriers to a band gains 0.88 eV"}, "−3": {"r²SCAN at the core": "leaves electrons in a band", "r²SCAN in the perfect crystal": "not calculated"}}, "charge_levels": {"about": "Transitions between the charges that count, in eV above the perfect crystal's valence edge, so with no shallow, hydrogen-like ones. HSE06 has only the charges that r²SCAN makes stable in or near its gap, at the core or in the crystal. The core's are given only within the window in which the clean core stays neutral, as judged by the clean array's bands and by opening a bond to trap two carriers.", "r²SCAN": {"crystal's_gap": 0.34, "in_the_perfect_crystal": "none found", "window": [0.02, 0.24], "at_the_core": "none found", "binding_eV_with_the_Fermi_level_at_the_window's_ends": [0.96, 0.96]}, "HSE06": {"crystal's_gap": 0.77, "in_the_perfect_crystal": "none found", "window": [0.04, 0.61], "at_the_core": {"+1/−1": 0.52}, "binding_eV_with_the_Fermi_level_at_the_window's_ends": [0.91, 1.09]}}, "by_place": {"about": "r²SCAN's binding at each unlike place that it relaxed, with the charge +1 there and in the perfect crystal.", "columns": ["x from the core's middle (Å)", "y", "the clean site's volume (% over the crystal's)", "nearest atoms", "binding (eV)"], "rows": [[1.6, 0.0, 2.1, "6 Ge at 2.59–2.97 Å", 0.96], [-1.4, 0.5, 2.1, "9 Ge at 2.61–3.24 Å", 0.92]]}, "structures_in_r²SCAN": {"about": "Of the main states. Atoms are given in Å from the guest, with z along the line, and at the core y normal to {111}. The crystal's nearest neighbours are 2.46 Å apart. An interstitial's clean site is the six nearest atoms of the clean cell. A Löwdin charge depends on its basis, and suits only a comparison of the two places.", "clean_core": {"period_ang": 8.03, "in_8.03_ang_of_line": {"rings_of_3_4_5_or_7_atoms": {"5": 4, "7": 8}, "atoms_without_their_four_usual_neighbours": {}}, "shortest_and_longest_bonds_ang": {"Ge–Ge": [2.4, 2.58]}, "least_and_greatest_bond_angle_deg": [94, 134]}, "at_the_core": {"ang_from_the_core's_middle": 1.6, "side": "level with its middle", "clean_site's_Voronoi_volume_percent_over_the_crystal's": 2.1, "electron's_potential_energy_at_the_clean_site_over_the_far_atoms'_eV": 0.02, "nearest_atoms": "6 Ge at 2.59–2.97 Å", "host_atoms_that_moved_over_0.3_bonds": 0, "Lowdin_charge_e": 0.74, "moment_added_to_the_cell_muB": 0.0, "charge_correction_eV": 0.04, "atoms": ["Ag 0.00 0.00 0.00", "Ge 1.46 -0.73 -2.02", "Ge 2.56 0.34 0.25", "Ge -2.21 -0.77 1.18", "Ge -2.29 0.31 -1.31", "Ge 1.58 -0.51 2.37", "Ge -0.76 0.31 2.86", "Ge -0.90 -0.72 -3.05", "Ge -1.57 -3.09 0.57", "Ge -1.65 2.72 -1.53", "Ge 2.17 2.80 0.37", "Ge 0.83 3.47 -1.62", "Ge -1.36 2.73 2.52", "Ge 1.87 -3.10 -1.63", "Ge -0.41 -3.91 -1.47", "Ge 1.83 -2.98 2.40"]}, "in_the_perfect_crystal": {"nearest_atoms": "10 Ge at 2.60–2.90 Å", "host_atoms_that_moved_over_0.3_bonds": 0, "Lowdin_charge_e": 0.84, "moment_added_to_the_cell_muB": 0.0, "charge_correction_eV": 0.04, "atoms": ["Ag 0.00 0.00 0.00", "Ge -2.45 -0.87 0.00", "Ge 1.23 -0.87 2.12", "Ge 0.00 2.60 0.00", "Ge 1.23 -0.87 -2.12", "Ge -2.36 1.67 0.00", "Ge -1.18 -1.68 -2.05", "Ge -1.18 -1.68 2.05", "Ge 1.19 1.67 -2.05", "Ge 1.19 1.67 2.05", "Ge 2.37 -1.68 0.00"]}}, "notes_on_the_results": {"doubts": ["Our DFT code warned of gap_may_close in HSE06 and the dielectric-dependent r²SCAN hybrid."]}, "run_times": ["r²SCAN relaxation of the host alone in the dipole's cell, with a search for lower electronic states, in our DFT code (576 atoms): 376 s on 32 vCPUs (AMD EPYC).", "a search of a defect's sites and shapes, with the learned potential PET-MAD, 2 runs (576 atoms): 278 to 353 s each on 16 vCPUs (AMD EPYC, Intel Xeon).", "r²SCAN relaxation of the defect in the dipole's cell, with a search for lower electronic states, in our DFT code, 16 runs (577 atoms): 37 to 113 s each on one H100.", "relaxations with a learned potential, and not DFT, 13 runs (577 atoms): 5 to 22 s each on one shared H100.", "r²SCAN relaxation of the host after the guest has left, in the dipole's cell, with a search for lower electronic states, in our DFT code (576 atoms): 38 s on one H100.", "HSE06 single point of the defect in the dipole's cell, with a search for lower electronic states, in our DFT code, 3 runs (577 atoms): 60 to 64 s each on one H100.", "HSE06 single point of the host alone in the dipole's cell, with a search for lower electronic states, in our DFT code (576 atoms): 48 s on one H200.", "r²SCAN relaxation of carriers that the clean core traps, in the dipole's cell, with a search for lower electronic states, in our DFT code, 2 runs (576 atoms): 417 to 443 s each on 32 vCPUs (AMD EPYC).", "dielectric-dependent r²SCAN hybrid single point of the defect in the dipole's cell, with a search for lower electronic states, in our DFT code (577 atoms): 69 s on one H100.", "dielectric-dependent r²SCAN hybrid single point of the host alone in the dipole's cell, with a search for lower electronic states, in our DFT code (576 atoms): 61 s on one H200.", "r²SCAN relaxation of the host alone in the perfect supercell, with a search for lower electronic states, in our DFT code (576 atoms): 359 s on 32 vCPUs (AMD EPYC).", "r²SCAN relaxation of the defect in the perfect supercell, with a search for lower electronic states, in our DFT code, 8 runs (577 atoms): 35 to 51 s each on one H100.", "HSE06 single point of the defect in the perfect supercell, with a search for lower electronic states, in our DFT code (577 atoms): 57 s on one H100.", "HSE06 single point of the host alone in the perfect supercell, with a search for lower electronic states, in our DFT code (576 atoms): 46 s on one H200.", "dielectric-dependent r²SCAN hybrid single point of the defect in the perfect supercell, with a search for lower electronic states, in our DFT code (577 atoms): 68 s on one H100.", "dielectric-dependent r²SCAN hybrid single point of the host alone in the perfect supercell, with a search for lower electronic states, in our DFT code (576 atoms): 62 s on one H200."]}